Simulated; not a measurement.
{"formula": "Zr6Co5Ni", "space_group": "Immm", "property": "magnetic ground state among collinear orders", "method": {"name": "r²SCAN", "program": "dft", "known_error": "On metals of V to Ni other than oxides and halides in our tests, it told rightly whether a magnet has a net moment or is an antiferromagnet in 82 of 96, made strong magnets' net moments 14% too large on average, and gave moments to 13 of 22 that have no magnetic order. Its competing phases and elements may have used any of our builds. Put on one zero, their energies agreed within 0.13 meV per atom in nine of ten, but about one magnetic run in fifty ended in another state."}, "notes": ["The moments are spins alone, and a site's is that within a sphere whose radius is about 0.4 of its atom's shortest bond.", "A label such as Zr1 counts that element's sites, in the structure's order.", "The polarisation is averaged over about 0.1 eV.", "Moments that are too large can reverse the polarisation's sign, as they do in iron.", "r²SCAN puts the magnetic metals Cr, Fe and Co too low in energy beside many of their compounds, so one that has been made can seem unstable, most of all where that element is among its competing phases.", "In our tests r²SCAN made most magnetic metals' net moments too large, a few by over half. A weak moment can be several times too large, and even a large one may not be real."], "caution": "Some of these results are doubtful; see the notes after them.", "structure": {"cell": {"a": 4.542, "b": 6.406, "c": 13.625}, "sites": [["Zr", "4g", 0, 0.2503, 0], ["Zr", "8l", 0, 0.2494, 0.3335], ["Co", "2b", 0, 0.5, 0.5], ["Co", "4i", 0, 0, 0.1657], ["Co", "4j", 0.5, 0, 0.3334], ["Ni", "2c", 0.5, 0.5, 0]], "relaxed_in": "r²SCAN", "starting_structure": "a calculated one from the Alexandria database"}, "values": {"magnetic_order": "ferrimagnetic", "kind_of_order_is_decided_in_this_method": true, "net_moment_μB_per_formula_unit": 3.91, "magnetisation_T": 0.23, "site_moments_μB": {"Zr1": -0.25, "Zr2": -0.22, "Co1": 1.49, "Co2": 1.52, "Co3": 1.49, "Ni": -0.57}, "spin_polarisation_at_fermi_level_percent": 26, "list_of_orders": [{"order": "the ground state's order (spins opposed in none of the Co1–Co2 pairs at 3.20 Å, all of the Co1–Ni pairs at 3.20 Å, none of the Co2–Co3 pairs at 3.20 Å and none at 3.22 Å)", "energy_meV_per_magnetic_atom": 0}, {"order": "spins opposed in none of the Co1–Co2 pairs at 3.20 Å, all of the Co1–Ni pairs at 3.20 Å, none of the Co2–Co3 pairs at 3.20 Å and all at 3.22 Å (0.4 μB on Ni)", "energy_meV_per_magnetic_atom": 37}, {"order": "spins opposed in half of the Co1–Co2 pairs at 3.20 Å, all of the Co1–Ni pairs at 3.20 Å, none of the Co2–Co3 pairs at 3.20 Å and half at 3.22 Å", "energy_meV_per_magnetic_atom": 42}, {"order": "spins opposed in all of the Co1–Co2 pairs at 3.20 Å, none of the Co1–Ni pairs at 3.20 Å, none of the Co2–Co3 pairs at 3.20 Å and none at 3.22 Å", "energy_meV_per_magnetic_atom": 45}]}, "ground_state": {"method": "r²SCAN", "program": "dft", "energy_above_hull_meV_per_atom": 32}, "notes_on_the_results": {"notes": ["By their coarse meshes of k-points, the list's energies can be several meV off.", "Spins are opposed in all of the Co1–Ni pairs at 3.20 Å and in none of the Co2–Co3 pairs at 3.20 Å.", "This is the lowest state found from 39 collinear starts. The list's distances and energies, per Co or Ni atom, are from rougher runs with fewer k-points, on the structure relaxed from parallel spins. Some spins of a parallel start turned over by themselves, so there is no relaxed parallel state to compare with. The list leaves out further states, from +45 up."]}}